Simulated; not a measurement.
{"formula": "CaAg6O8", "space_group": "Fm-3m", "property": "relaxed structure and formation energy", "method": {"name": "r²SCAN", "program": "dft", "known_error": "On oxides and halides in our tests, it missed measured formation enthalpies by 0.07 eV per atom and volumes by 1% on average. Its competing phases and elements may have used any of our builds. Put on one zero, their energies agreed within 0.13 meV per atom in nine of ten, but about one magnetic run in fifty ended in another state."}, "notes": ["A learned potential took the relaxation's first steps, and DFT finished it. No distortion of lower symmetry was looked for, except any that an order of spins or orbitals brings, so the crystal may be unstable against one.", "The hull is built from a list of measured and predicted phases of these elements, in the same method. Most of those were relaxed by a learned potential and then loosely by DFT, which in a few left the potential's cell as it was.", "In our tests the cohesive energies of 22 transition metals missed by 0.4 eV per atom on average, and a compound carries its elements' errors in proportion.", "The states at the Fermi level are averaged over about 0.1 eV.", "The formation energy is relative to fcc Ag, fcc Ca and O₂ molecules.", "Our list of phases has no other structure of this formula, so none was compared."], "caution": "Some of these results are doubtful; see the notes after them.", "values": {"formation_energy_eV_per_atom": -0.571, "energy_above_hull_meV_per_atom": 32, "cohesive_energy_eV_per_atom": 3.37, "band_gap_eV": 0.0, "states_at_fermi_level_per_eV_per_atom": 0.5, "unenhanced_sommerfeld_coefficient_mJ_per_K2_per_mol_of_atoms": 1.17, "density_g_per_cm3": 5.56, "volume_Å3_per_atom": 16.23, "magnetic_order": "none", "dimensions_of_bonding": 3, "is_polar": false, "nearest_neighbours_Å": {"Ag–O": 2.07, "Ca–O": 2.44}, "neighbours": {"Ag": "4 O at 2.07 Å [AgO₄ square, angles 86 to 94°]", "Ca": "8 O at 2.44 Å [CaO₈ cube]", "O": "3 Ag at 2.07 Å and 1 Ca at 2.44 Å"}, "shortest_distances_of_other_pairs_Å": {"Ag–Ag": 3.5, "Ag–Ca": 3.5}, "lowest_mixture_of_other_formulas": [{"formula": "AgO", "space_group": "P2_1/c", "share_of_atoms": 0.533, "formation_energy_eV_per_atom": -0.156, "structure_is_from": "the Materials Project"}, {"formula": "CaAg2O4", "space_group": "I4_1/a", "share_of_atoms": 0.467, "formation_energy_eV_per_atom": -1.112, "structure_is_from": "the Materials Project"}], "energy_above_that_mixture_meV_per_atom": 32}, "structure": {"cell": {"a": 9.912}, "sites": [["Ag", "24d", 0, 0.25, 0.25], ["Ca", "4a", 0, 0, 0], ["O", "32f", 0.1419, 0.1419, 0.1419]], "relaxed_in": "r²SCAN", "before_relaxation": {"source": "a calculated one, made by putting other elements into a structure from the Materials Project or the Crystallography Open Database and relaxing it with the learned potential PET-OMat", "space_group": "Fm-3m", "cell": {"a": 10.041}, "sites": [["Ag", "24d", 0, 0.25, 0.25], ["Ca", "4a", 0, 0, 0], ["O", "32f", 0.1412, 0.1412, 0.1412]]}}, "notes_on_the_results": {"notes": ["Through its 4 O, Ag shares edges with 2 Ca, and corners with 8 Ag (Ag–O–Ag 116°). Through its 8 O, Ca shares edges with 12 Ag.", "No lower state came from starting with parallel or opposed spins.", "By the formula's charges, there are holes on its Ag or its anions, which r²SCAN may spread too far. So the real crystal may have moments or a gap, as most other salts with such holes do in our calculations."]}, "run_times": {"relaxation_and_ground_state": ["The learned potential PET-MAD, first guess at the structure, which DFT may not use (15 atoms): 19 s on 4 vCPUs (Intel Xeon).", "r²SCAN single point, 14 runs: from 7 s (15 atoms, 4×4×4 k-mesh, light settings) to 36 s (30 atoms, 32 k-points, spin-polarised, light settings) on 4 vCPUs (AMD EPYC), summing to 4.4 min.", "r²SCAN single point, 2 runs (30 atoms, 32 k-points, spin-polarised, light settings): 16 to 20 s each on 16 vCPUs (AMD EPYC).", "r²SCAN relaxation (15 atoms, 6×6×6 k-mesh, 5 steps): 9 s on 16 vCPUs (AMD EPYC).", "r²SCAN single point with band energies (15 atoms, 6×6×6 k-mesh, bands at 45 k-points): 21 s on 4 vCPUs (AMD EPYC).", "Together these used 32 vCPU-minutes."]}}